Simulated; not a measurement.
{"formula": "WPd6Au", "space_group": "P4/mmm", "property": "plasma frequency and Fermi velocity", "method": {"name": "r²SCAN", "program": "The DFT code and BoltzTraP2 26.3.1", "known_error": "In our tests on 28 metals, its plasma frequencies missed the measured ones by 13% in the median and were mostly too high, most of all in the magnets Fe and FeSn, at 1.7 and 2.6 times the measured."}, "notes": ["BoltzTraP2 interpolated the bands from 1014 irreducible k-points. The sums over the Fermi surface are at 300 K, without spin–orbit coupling. The plasma frequency is Drude's, unscreened. All electrons are taken to have one mean free path λ, which isn't calculated. Correlations that make electrons heavier are left out."], "structure": {"cell": {"a": 3.933, "c": 7.862}, "sites": [["W", "1a", 0, 0, 0], ["Pd", "1c", 0.5, 0.5, 0], ["Pd", "1d", 0.5, 0.5, 0.5], ["Pd", "4i", 0, 0.5, 0.2357], ["Au", "1b", 0, 0, 0.5]], "relaxed_in": "r²SCAN", "starting_structure": "a calculated one from the Open Quantum Materials Database"}, "values": {"plasma_frequency_eV": 3.31, "rms_fermi_velocity_1e5_m_per_s": 4.4, "resistivity_times_mean_free_path_1e-16_ohm_m2": 22.4, "lowest_plasma_frequency_eV": 1.66, "highest_plasma_frequency_eV": 3.88, "resistivity_times_mean_free_path_along_best_axis_1e-16_ohm_m2": 16.5, "resistivity_times_mean_free_path_along_worst_axis_1e-16_ohm_m2": 80.2}, "ground_state": {"method": "r²SCAN", "program": "dft", "energy_above_hull_meV_per_atom": 0, "magnetic_order": "none"}, "notes_on_the_results": {"notes": ["The plasma frequency is 3.88 eV in the ab plane and 1.66 along c, with a root mean square of 3.31. On their own k-mesh, these sums have 0.33 states per eV and atom at the Fermi level.", "The resistivity times λ is 16.5 × 10⁻¹⁶ Ω m² in the ab plane and 80.2 along c, with a harmonic mean of 22.4."]}, "run_times": {"this_property": ["r²SCAN single point with band energies, 2 runs (8 atoms, 384 k-points): 11 s (bands at 72 k-points) and 17 s (bands at 168 k-points) on 4 vCPUs (AMD EPYC).", "r²SCAN single point with band energies, 5 runs (8 atoms, 384 k-points): from 13 s (bands at 405 k-points) to 17 s (bands at 1,014 k-points) on 16 vCPUs (AMD EPYC), summing to 75 s.", "BoltzTraP2, band interpolation and Boltzmann transport, 4 runs (8 atoms, 8 bands): from 4 s (72 irreducible k-points) to 10 s (1,014 irreducible k-points) on 4 vCPUs (Intel Xeon), summing to 23 s.", "Together these used 23 vCPU-minutes."]}}